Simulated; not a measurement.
{"formula": "NaInSnS4", "space_group": "I-4", "property": "refractive index and optical absorption", "method": {"name": "r²SCAN+rVV10 by independent particles, moved to HSE06's gap, without excitons, local fields, phonons or spin–orbit coupling", "program": "dft", "known_error": "In our tests on 54 crystals with direct gaps over 1.2 eV, it missed the refractive index measured below the gap by 3% on average, while Abbe numbers were about a quarter too high, and absorption near the edge was often only half the measured."}, "notes": ["The onsets share the error of HSE06's gap. In our tests on 150 semiconductors to which it gave 1 to 4 eV, HSE06 missed the measured gap by 0.3 eV on average, and was up to about 1 eV too narrow in ionic ones.", "The remaining notes are on the crystal's structure and ground state.", "The gap in r²SCAN+rVV10 is typically 20 to 30% too narrow, by our tests."], "caution": "The crystal's structure or ground state is in some doubt; see the notes after the results.", "values": {"refractive_index_at_long_wavelengths": 2.23, "electronic_permittivity": 4.96, "refractive_index_at_589_nm": 2.34, "refractive_index_at_589_nm_by_polarisation": {"across c": 2.39, "along c": 2.26}, "birefringence_at_long_wavelengths": 0.12, "birefringence_at_589_nm": 0.127, "abbe_number": 14, "onset_of_direct_absorption_at_1_per_μm_eV": 3.25, "onset_above_band_gap_eV": 0.07, "onset_of_direct_absorption_at_10_per_μm_eV": 3.88, "direct_absorption_at_589_nm_per_μm": 0, "efficiency_of_an_ideal_solar_cell_0.5_μm_thick_by_direct_absorption_percent": 2.5}, "structure": {"cell": {"a": 6.399, "c": 8.996}, "sites": [["Na", "2a", 0, 0, 0], ["In", "2c", 0, 0.5, 0.25], ["Sn", "2b", 0, 0, 0.5], ["S", "8g", 0.2242, 0.2227, 0.3563]], "relaxed_in": "r²SCAN+rVV10", "starting_structure": "a calculated one from the Alexandria database"}, "ground_state": {"method": "r²SCAN+rVV10", "program": "dft", "energy_above_hull_meV_per_atom": 81, "magnetic_order": "none"}, "notes_on_the_results": {"notes": ["Every transition is moved up by 0.60 eV, which makes the least direct gap 3.18 eV, as in HSE06. That is also its band gap.", "The transition across r²SCAN+rVV10's least direct gap, at Γ, is allowed: its Kane energy 2|p|²/m is 2.35 eV, as a mean over polarisations (0.00 across c and 7.0 along c).", "Some polarisation reaches 1 per μm at 3.19 eV, and at 3.43 eV all of them do, a spread of 0.25 eV. By axis, it is first reached at 3.43 eV across c and 3.19 eV along c.", "Up to 10 eV, the mean ε₂, smoothed by 0.1 eV, has peaks of 6.2 at 4.8 eV, 8.3 at 6.2 eV, 7.6 at 6.7 eV and 7.6 at 7.2 eV.", "Sunlight (AM1.5G) offers 1.1 mA/cm² above the band gap of 3.18 eV, of which a film 500 nm thick on a mirror, with no reflection at its front, absorbs 0.9. With only the radiative loss of a perfect absorber with that gap, a film's efficiency would be 2.5%.", "The remaining notes are on the crystal's structure and ground state.", "The crystal lies 81 meV per atom above another structure of this formula, one from our own calculations in space group P2/m."]}, "run_times": {"this_property": ["HSE06 single point with band energies (7 atoms, 4×4×4 k-mesh, bands at 2 k-points): 17 s on 16 vCPUs (Intel Xeon).", "r²SCAN+rVV10 single point with independent-particle optics (7 atoms, 108 k-points, 64 bands, k·p interpolation between the k-points): 47 s on 4 vCPUs (Intel Xeon).", "r²SCAN+rVV10 single point with independent-particle optics (7 atoms, 108 k-points, 1 k-point for the optics, 16 empty bands): 26 s on 4 vCPUs (Intel Xeon).", "Together these used 9.4 vCPU-minutes."]}}